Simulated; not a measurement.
{"formula": "Ca3RhP2", "space_group": "Pnma", "property": "orbital make-up of the electronic states", "method": {"name": "r²SCAN, with Löwdin's projections of the states", "program": "our DFT code", "known_error": "In our tests on 61 crystals, our DFT code and VASP agreed within 0.05 eV on a centre and 1 point on a share nine times in ten, but another choice of orbitals often changes a share by 10 to 60% of itself, and typically moves a centre by 0.1 eV, or by 0.3 for an early metal's d and 0.7 for a metal's p."}, "notes": ["Our DFT code projects the states on free atoms' orbitals, made orthogonal by Löwdin's method, and our own script averages over energy, so counts and shares are approximate.", "A shell's centre is the mean energy of the middle 80% of its filled states, over all its element's atoms, and its marks are the means around their 10% and 90% points. Its count includes its share of the bonds, so a formally empty shell has one too.", "Energies are from the Fermi level, and states are counted down to −12 eV, or −17 for P 3p. A shell may have gaps between its marks, so its centre is a mean and needn't be a level. Weight in a distant band can pull a mark far out, and the centre too.", "Densities of states are of both spins, and are converged to about 5%, except beside narrow peaks and in dips. Those at the Fermi level are averaged over about 0.1 eV, so beside a steep edge they take in its tail.", "The rest of the states lies in shells that aren't named, such as most elements' outer s, or in no orbital, as between the atoms. Most metals' empty p shells aren't projected on, so their neighbours' counts and shares take in part of that weight.", "The empty d shell of Ca is projected on for the shares, and not for the counts.", "The d shell of Ca is wide enough to take in part of the neighbours' states, so its weight at the Fermi level can be too high."], "structure": {"cell": {"a": 11.277, "b": 4.07, "c": 11.678}, "sites": [["Ca", "4c", 0.0608, 0.25, 0.1203], ["Ca", "4c", 0.2043, 0.25, 0.8038], ["Ca", "4c", 0.3797, 0.25, 0.0513], ["Rh", "4c", 0.1271, 0.25, 0.3604], ["P", "4c", 0.3046, 0.25, 0.483], ["P", "4c", 0.4747, 0.25, 0.8106]], "relaxed_in": "r²SCAN", "starting_structure": "a calculated one from the Alexandria database"}, "values": {"filled_shells": {"Rh 4d": {"electrons_per_atom": 8.7, "centre_eV": -2.39, "lower_mark_eV": -4.2, "upper_mark_eV": -0.7}, "P 3p": {"electrons_per_atom": 4.6, "centre_eV": -2.81, "lower_mark_eV": -4.4, "upper_mark_eV": -0.8}}, "states_at_the_fermi_level_per_eV_per_atom": 0.3, "mean_states_per_eV_per_atom_in_ranges_from_the_fermi_level": {"−1.5 to 0 eV": 0.59, "−0.3 to 0 eV": 0.37, "0 to 0.3 eV": 0.25, "0 to 1.5 eV": 0.36}, "shares_at_the_fermi_level_percent": {"Rh 4d": 37, "P 3p": 31, "Ca 3d": 21, "the rest": 11}, "states_at_the_fermi_level_per_eV_per_atom_of_its_element": {"Ca 3d": 0.13, "Rh 4d": 0.66, "P 3p": 0.27}}, "ground_state": {"method": "r²SCAN", "program": "our DFT code", "energy_above_hull_meV_per_atom": 65, "magnetic_order": "none"}, "notes_on_the_results": {"notes": ["Within 1.5 eV of the Fermi level the density of states, per eV and atom and averaged over about 0.1 eV, is highest (0.87) at the lower end of that range. Within 1.5 eV of the Fermi level it is lowest (0.14) at +1.30 eV."]}, "run_times": {"this_property": ["Our DFT code, r²SCAN single point with density of states, 2 runs (24 atoms, 108 k-points, 576-point k-mesh for the density of states): 2.6 to 2.8 min each on 16 vCPUs (Intel Xeon).", "Of these, the runs added for the analysis of the shells (methods run: r²SCAN) used 42 vCPU-minutes.", "Of these, the runs added for the analysis of the Fermi level (methods run: r²SCAN) used 44 vCPU-minutes.", "A calculation may also rest on runs that weren't added for it."]}}